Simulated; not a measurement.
{"formula": "La2CuAu3", "space_group": "Fmmm", "property": "optical response and colour of a metal", "method": {"name": "r²SCAN", "program": "dft", "known_error": "In our tests on 21 metals, its reflectance near 633 nm missed the measured one by 4 percentage points in the median, but by 19 to 28 in copper, TiN and AuAl₂, and in an earlier test by 38 in VN."}, "notes": ["The spectrum is that of independent particles, without local fields or spin–orbit coupling. The free electrons' damping isn't calculated, but taken as 0.1 eV. The transitions between bands are smeared by 0.1 eV, and their lifetimes, which would smooth peaks and dips, are left out.", "A reflectance is a flat surface's at normal incidence, and the colour is that of its mirror reflection in daylight. They and ε are means over polarisations. The film is free-standing and has that mean ε, and the sunlight is AM1.5G. The sphere is far smaller than the wavelength, and a value for a range is a mean over photon energy. The dip is the lowest clear local minimum from 390 to 750 nm, and its place is only rough.", "r²SCAN puts the filled d bands of Au too high, so any transitions from them begin too low, in a true metal by some tenths of an eV. r²SCAN misplaces the f levels of La, so the transitions from or to them are unreliable.", "The lowest plasmon is taken as the first energy at which ε₁ rises through zero with an ε₂ under 2, or under 5 if that zero is sharp. The strongest peak of energy loss can lie far higher. Over 8 eV ε₁ often grazes zero, so the plasmon can be many eV wide, and another zero could have counted. Its energy hasn't been tested against measurement."], "structure": {"cell": {"a": 7.581, "b": 9.258, "c": 16.062}, "sites": [["La", "8f", 0.25, 0.25, 0.25], ["La", "8g", 0.2475, 0, 0], ["Cu", "8i", 0, 0, 0.333], ["Au", "8i", 0, 0, 0.1731], ["Au", "16m", 0, 0.2385, 0.4134]], "relaxed_in": "r²SCAN", "starting_structure": "a calculated one from the Alexandria database"}, "values": {"unscreened_plasma_energy_of_free_electrons_eV": 4.54, "least_unscreened_plasma_energy_over_polarisations_eV": 3.8, "polarisation_of_plasmon_and_onset": "along c", "lowest_plasmon_eV": 11.32, "interband_onset_eV": null, "reflectance_percent": {"450 nm": 47, "550 nm": 45, "633 nm": 68, "650 nm": 71}, "permittivity_at_633_nm": {"ε1": -8.5, "ε2": 6.9}, "dip_in_reflectance": {"wavelength_nm": 520, "reflectance_percent": 43}, "interband_ε2": {"0.5 eV": 56, "0.75 eV": 47, "1 eV": 36, "1.25 eV": 31, "1.5 eV": 21, "2 eV": 6.3, "3 eV": 6.1, "5 eV": 6.3}, "plasmonic_quality_−ε1/ε2_at_633_nm": 1.2, "colour_CIELAB": {"L*": 76, "a*": 13, "b*": 4, "C*": 14}, "sunlight_absorbed_by_an_opaque_piece_percent": 36, "daylight_through_a_10_nm_film_percent": 47, "width_of_hyperbolic_range_eV": 0.0, "absorption_of_a_small_sphere_in_water_um2_per_um3": {"400 to 700 nm": 31, "700 to 1350 nm": 4.2}, "mean_interband_ε2_from_800_to_2500_nm": 38}, "ground_state": {"method": "r²SCAN", "program": "dft", "energy_above_hull_meV_per_atom": 0, "magnetic_order": "none"}, "notes_on_the_results": {"notes": ["The free electrons' plasma energy is 4.54 eV (3.8 along a, 4.8 along b and 5.0 along c). The plasmon is given for light polarised along c, where the crystal conducts best. That polarisation's ε₁ first rises through zero at 3.28 eV, but with an ε₂ of 5.7 that is too damped to count as a plasmon. The lowest zero that is sharp, or has little loss, is the plasmon at 11.32 eV.", "Up to 8 eV, the mean ε₂ of the transitions between bands has local peaks of 9.4 at 2.6 eV, 7.9 at 4.4 eV and 7.7 at 6.0 eV. For light polarised along c, the ε₂ of the transitions between bands is already over 1 at 0.3 eV, the lowest energy that is looked at, so no onset is given. A clear window, in which it stays under 1 just above the plasmon, is looked for only where the plasmon lies under 5 eV.", "At 633 nm, by axis, ε is −5.7 + 6.6i along a, −10 + 7.0i along b and −9.8 + 6.9i along c. Depending on the polarisation, it reflects 60% along a, 72% along b and 72% along c, a contrast of 13 points by the unrounded values.", "Between 0.5 and 5 eV, a small sphere of it in water absorbs with its most prominent peak at 3.02 eV, where its cross-section for each volume is 46 μm² per μm³ and ε is −2.1 + 6.3i for the polarisation that absorbs most. By 5 eV that cross-section has risen further, to 65. The sphere's plasmon needs ε₁ near −3.5 and a small ε₂.", "From 4.45 eV to 5.21 eV, ε₁ is negative for one polarisation and positive for another, and that is the widest of several such stretches. But to count as hyperbolic it has to be larger in size than ε₂ in both, and no such range is 0.05 eV wide. Within that stretch it comes nearest at 4.75 eV, where ε is 0.55 + 7.4i along a, −0.19 + 6.5i along b and −0.52 + 6.9i along c."]}, "run_times": {"this_property": ["r²SCAN single point with independent-particle optics (12 atoms, 240 k-points, 120-point k-mesh for the optics, 228 bands, k·p interpolation between the k-points): 2.6 min on 4 vCPUs (Intel Xeon)."]}}